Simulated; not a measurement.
{"what": "The passage of one Cr atom through graphene with a divacancy.", "series": ["Metals through graphene with a divacancy (the metal changes)", "Cr through openings in graphene (the opening changes)", "Cr through sheets with a divacancy (the sheet changes)"], "method": "Plane-wave PAW DFT in our DFT code, with a smooth cutoff about 480 eV, Gaussian smearing of 0.05 eV, a dipole correction and a search for lower electronic states at each minimum and top. Structures, and every value that names no other method, are from r²SCAN+rVV10 on a shifted 2×2 k-mesh, at its own lattice constant. The values of HSE06+rVV10, rev-vdW-DF2, RPBE are single points at those structures, and not their own minima or saddles. HSE06's rVV10 has our DFT code's own fitted damping. RPBE has no dispersion. Each value under energies includes the change that r²SCAN+rVV10 gave on a shifted 4×4 k-mesh. The periodic cell is neutral, with one guest, and the sheet free-standing, with no substrate, metal film or field. Energies are static, with no zero-point or thermal terms, and with collinear spin and no spin–orbit coupling.", "search": "The learned potential PET-MAD-S 1.6 proposed the structures: it dropped the atom on up to ten spots of each face (or of one, where they're alike) and put it at 16 random places in the sheet, all within 2.5 Å of the defect's middle, and relaxed 1 way through, of which 1 had its minima relaxed in DFT. The minima and tops given here were then relaxed in r²SCAN+rVV10, with every atom free and the cell fixed, the tops by a climbing elastic band. The atom was also dropped into the widest channel in r²SCAN+rVV10 itself. The path is the lowest over all those hops, which may be joined through copies by symmetry. Hops that looked far lower than the highest weren't climbed. No path was tried on which the atom stays behind in place of one of the sheet's, so a lower route may exist.", "lab_check": "The barriers are unchecked, as we found no measured one for a metal's passage through a known opening. Against related measurements, mostly on supported sheets or bulk crystals, r²SCAN+rVV10 missed two of our marks. Taking a top under the free atom's energy plus 0.3 eV as passable, it gave 4 of 5 reported outcomes (3 of them inferred with DFT's help), but not the only one that was blocked, Au at bilayer silica. For K on graphene it gave a binding 46% (0.46 eV) stronger, and a height just over 7% lower, than those on graphite, against marks of 25% and 7%. It met our marks on 6 bond lengths in graphene's holes (1.2% off on average; 4 are EXAFS fits of N-doped carbon powders) and on adatoms' sites and magnetism (5 of 6 right, but not Co's site).", "known_errors": "The search can miss a lower path or minimum. A second one, with other random starts and twice the effort, moved 5 of 58 random cases' barriers by over 0.1 eV: one down by 0.4 eV (53%), and four up by 8 to 14%. Another learned potential led DFT to a barrier over 0.1 eV lower in 2 of 27 (by 4 to 5%), and to such a deeper minimum in 1 of 28 (by 7% of its binding). Cells about twice as large moved 10 barriers by 0.05 eV on average (1.5% of their mean, but 45% of the smallest), and their binding energies by up to 7%, though the cases that depend most on the k-mesh weren't among them. In 4 cases VASP, on the same structures, differed by up to 0.02 eV in the barrier (at most 8%) and up to 0.13 eV in the binding energy (29% of that one).", "definitions": "A minimum counts if the guest has pulled none of the sheet's atoms from its place and lies within 3.3 Å of the defect's axis, or else only where no other was found. A landing is the lowest such one that an atom dropped from that side relaxed into, which can lie within the sheet, or at which the proposed paths stopped at over 0.5 Å from the middle on that side, if the way from there has the same top. A barrier is the path's top over that landing, so it leaves out the energy to get away again afterwards. The binding energy is the free atom's and the empty sheet's, less that of the deepest minimum that counts, which needn't lie on the path. A height is over the sheet's middle plane, as that lies about the atom. The solid metal is antiferromagnetic bcc Cr.", "empty_sheet": {"cell": "C70", "unstrained_lattice_constant_A": 2.455, "faces_are_alike": true, "widest_straight_channel_radius_to_the_nuclei_A": 1.77, "buckling_A": 0.01, "cell_moment_muB": {"r²SCAN+rVV10": 0.0, "HSE06+rVV10": 0.0, "rev-vdW-DF2": 0.0, "RPBE": 0.0}, "work_function_of_the_upper_face_eV": 4.47, "about": "This is the lowest form that was found from starts near the plain cut. One whose atoms have hopped to other sites could be lower.", "largest_move_as_the_opening_relaxed_A": 0.34}, "free_atom_moment_muB": {"r²SCAN+rVV10": 6.0, "HSE06+rVV10": 6.0, "rev-vdW-DF2": 6.0, "RPBE": 6.0}, "outcome": "In r²SCAN+rVV10 the opening holds the atom 4.8 eV more tightly than the perfect sheet does, so getting away costs more than passing.", "energies": {"barrier_from_above_eV": {"r²SCAN+rVV10": 0.53, "HSE06+rVV10": 0.43, "rev-vdW-DF2": 0.49, "RPBE": 0.62}, "binding_energy_eV": {"r²SCAN+rVV10": 5.19, "HSE06+rVV10": 4.71, "rev-vdW-DF2": 5.07, "RPBE": 4.15}, "top_over_the_free_atom_eV": {"r²SCAN+rVV10": -4.66, "HSE06+rVV10": -4.28, "rev-vdW-DF2": -4.57, "RPBE": -3.53}, "deepest_minimum_over_the_solid_metal_eV": {"r²SCAN+rVV10": -1.44}, "top_over_the_solid_metal_eV": {"r²SCAN+rVV10": -0.91}, "deepest_minimum_over_an_adatom_on_the_perfect_sheet_eV": {"r²SCAN+rVV10": -4.78, "HSE06+rVV10": -4.45, "rev-vdW-DF2": -4.66, "RPBE": -4.2}, "top_over_an_adatom_on_the_perfect_sheet_eV": {"r²SCAN+rVV10": -4.24, "HSE06+rVV10": -4.02, "rev-vdW-DF2": -4.17, "RPBE": -3.58}}, "agreement": {"barrier_from_above": "The 4 functionals span 0.19 eV (36% of r²SCAN+rVV10's value), and agree on the sign.", "binding_energy": "The 4 functionals span 1.04 eV (20% of r²SCAN+rVV10's value), and agree on the sign.", "top_over_the_free_atom": "The 4 functionals span 1.13 eV (24% of r²SCAN+rVV10's value), and agree on the sign."}, "rates": {"about": "log₁₀ of the passages a second of an atom at the upper landing, by Arrhenius's law with an assumed, and not calculated, attempt frequency of 10¹³ per second. It leaves out getting away on the far side, and the atom's leaving by easier ways.", "at_100_C": {"r²SCAN+rVV10": 5.8, "HSE06+rVV10": 7.2, "rev-vdW-DF2": 6.4, "RPBE": 4.6, "spread_in_decades": 2.6}, "at_400_C": {"r²SCAN+rVV10": 9.0, "HSE06+rVV10": 9.8, "rev-vdW-DF2": 9.3, "RPBE": 8.4, "spread_in_decades": 1.4}}, "landing_from_above": {"height_A": 0.72, "nearest_neighbours_A": {"C": [1.99, 1.99, 2.0, 2.0]}, "guest_hirshfeld_moment_muB": 2.4, "guest_bader_charge_e": 1.34, "sheet_bonds_opened": ["C–C from 1.81 to 2.57 Å", "C–C from 1.81 to 2.57 Å"], "largest_move_of_a_sheet_atom_A": 0.45, "cell_moment_muB": {"r²SCAN+rVV10": 2.0, "HSE06+rVV10": 2.0, "rev-vdW-DF2": 2.0, "RPBE": 2.0}, "work_function_of_the_upper_face_eV": 4.16}, "top_of_the_path": {"height_A": 0.0, "nearest_neighbours_A": {"C": [1.83, 1.83, 2.05, 2.05, 2.31, 2.31]}, "guest_hirshfeld_moment_muB": 2.35, "guest_bader_charge_e": 1.38, "sheet_bonds_opened": ["C–C from 1.81 to 2.56 Å", "C–C from 1.81 to 2.56 Å"], "largest_move_of_a_sheet_atom_A": 0.39, "cell_moment_muB": {"r²SCAN+rVV10": 2.0, "HSE06+rVV10": 2.0, "rev-vdW-DF2": 2.0, "RPBE": 2.0}, "work_function_of_the_upper_face_eV": 4.5, "energy_of_bending_the_sheet_alone_eV": 2.42}, "path": {"about": "From above to below, in r²SCAN+rVV10, without the finer mesh. Energies count from the landing from above, and the images' include the smearing's entropy.", "steps": [{"minimum_eV": 0.0, "height_A": 0.72, "nearest_neighbours_A": {"C": [1.99, 1.99, 2.0, 2.0]}}, {"hop": "climbed", "top_eV": 0.53, "images_height_A": [0.72, 0.71, 0.0, -0.71, -0.72], "images_eV": [0.0, 0.0, 0.53, 0.0, 0.0], "images_cell_moment_muB": [2.0, 2.0, 2.0, 2.0, 2.0]}, {"minimum_eV": 0.0, "height_A": -0.72, "nearest_neighbours_A": {"C": [1.99, 1.99, 2.0, 2.0]}}], "crosses_this_far_from_the_axis_A": 0.3}, "structures": {"about": "Cartesian positions in Å, from r²SCAN+rVV10, of the guest and of 24 of the sheet's atoms about its way.", "cell": [[14.728, 0.0, 0.0], [-7.364, 12.755, 0.0], [0.0, 0.0, 14.0]], "empty": ["C -1.94 2.46 0.00", "C -0.87 1.54 0.00", "C -1.89 3.87 0.00", "C 1.89 -3.87 0.01", "C 0.87 -1.54 0.00", "C 1.94 -2.46 0.00", "C 1.77 0.02 0.00", "C 3.10 -0.45 0.00", "C 0.43 2.20 0.00", "C 1.69 1.48 0.00", "C 0.53 3.72 0.00", "C 3.20 -1.84 0.01", "C 4.29 0.30 0.00", "C 2.95 2.32 0.00", "C -4.29 -0.30 0.00", "C -4.23 -1.71 0.00", "C -2.95 -2.32 0.00", "C -3.10 0.45 0.00", "C -1.77 -0.02 0.00", "C -3.20 1.84 0.00", "C -0.53 -3.72 0.00", "C 0.64 -4.52 0.00", "C -1.69 -1.48 0.00", "C -0.43 -2.20 0.00"], "landing_from_above": ["Cr 0.00 -0.01 0.82", "C -1.79 2.46 0.08", "C -0.55 1.80 0.18", "C -1.82 3.89 0.02", "C 1.82 -3.89 0.01", "C 0.55 -1.80 0.15", "C 1.79 -2.46 0.07", "C 1.84 0.43 0.18", "C 3.03 -0.32 0.08", "C 0.63 2.54 0.10", "C 1.88 1.81 0.10", "C 0.63 3.94 0.02", "C 3.04 -1.75 0.07", "C 4.28 0.37 0.02", "C 3.10 2.51 0.02", "C -4.28 -0.37 0.01", "C -4.31 -1.78 -0.02", "C -3.10 -2.51 0.00", "C -3.03 0.32 0.07", "C -1.84 -0.43 0.15", "C -3.03 1.75 0.07", "C -0.63 -3.94 0.00", "C 0.61 -4.62 -0.02", "C -1.88 -1.81 0.07", "C -0.63 -2.53 0.07"], "top_of_the_path": ["Cr -0.14 -0.24 0.00", "C -1.79 2.45 0.00", "C -0.55 1.77 0.00", "C -1.82 3.88 0.00", "C 1.86 -3.94 0.00", "C 0.67 -1.88 0.00", "C 1.88 -2.53 0.00", "C 1.81 0.41 0.00", "C 3.02 -0.33 0.00", "C 0.63 2.53 0.00", "C 1.87 1.81 0.00", "C 0.63 3.93 0.00", "C 3.07 -1.77 0.00", "C 4.27 0.36 0.00", "C 3.09 2.51 0.00", "C -4.34 -0.36 0.00", "C -4.32 -1.77 0.00", "C -3.09 -2.49 0.00", "C -3.13 0.36 0.00", "C -1.97 -0.36 0.00", "C -3.06 1.77 0.00", "C -0.61 -3.92 0.00", "C 0.62 -4.62 0.00", "C -1.88 -1.76 0.00", "C -0.59 -2.51 0.00"]}, "run_times": ["relaxation with r²SCAN+rVV10 in our DFT code (2 atoms): 4 s on 8 vCPUs (AMD EPYC).", "starting structures, relaxed by the learned potential PET-MAD-S 1.6 (70 atoms): 71 s on 4 vCPUs (AMD EPYC).", "r²SCAN+rVV10 relaxations in our DFT code, with searches for lower electronic states, 21 runs (70 to 71 atoms): 85 to 196 s each on 16 vCPUs (AMD EPYC).", "a search for resting places and paths, by the learned potential PET-MAD-S 1.6 (71 atoms): 157 s on 8 vCPUs (AMD EPYC).", "r²SCAN+rVV10 climbing elastic band in our DFT code, with a search for lower electronic states at its top, 2 runs (71 atoms): 608 to 879 s each on 16 vCPUs (AMD EPYC).", "single points in our DFT code, with searches for lower electronic states, by r²SCAN+rVV10, rev-vdW-DF2, RPBE, 4 runs (1 to 71 atoms): 35 to 629 s each on 16 vCPUs (AMD EPYC, Intel Xeon).", "HSE06+rVV10 single point in our DFT code, started from r²SCAN+rVV10's, with searches for lower electronic states, 4 runs (1 to 71 atoms): 17 to 44 s each on one H200.", "single points in our DFT code, with searches for lower electronic states, by r²SCAN+rVV10 (70 atoms): 276 s on 16 vCPUs (AMD EPYC).", "r²SCAN+rVV10 relaxation of the solid metal in our DFT code (2 atoms): 10 s on 8 vCPUs (AMD EPYC)."]}